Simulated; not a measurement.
{"formula": "Sc4SbTe3", "space_group": "I4/mmm", "property": "surface energy and work function", "of": {"face": "(0 0 1)", "terminations": ["Sc2SbTe, with Sc at 2.84 Å beneath it as cut", "Sc, with 2 Te at 0.09 Å beneath it as cut"]}, "method": {"name": "r²SCAN+rVV10 on a slab", "program": "dft", "known_error": "In our r²SCAN tests, work functions were 0.2 eV too low on average and up to 0.7 (37 faces of 16 crystals), and five elements' mean surface energies within 21% of measurement; compounds' are untested."}, "notes": ["The surface stress is rough: in our test on one face of a metal, it went from 0.8 to 1.9 N/m with the mesh and the thickness.", "The cut breaks 8.7 Sc–Te (2.93 to 3.03 Å) and 2.9 Sc–Sb (2.84 Å) bonds per nm², for the two new faces together.", "The slab's two sides differ, so its energy and stress are their means, and any pair of numbers is in the order of the terminations.", "The slab is bare and stoichiometric. A learned potential (PET-OMat) chose its cut and starting positions, from which r²SCAN+rVV10 relaxed it, with its middle held. A reconstruction may have been missed, and no other thickness was tried.", "The values leave out spin–orbit coupling."], "values": {"mean_surface_energy_J_per_m2": 0.56, "work_function_eV": [3.59, 3.35], "mean_tensile_surface_stress_averaged_over_directions_N_per_m": 1.9, "outer_atoms_move_out_from_slab_middle_A": [{"Sb": 0.22, "Te": 0.14, "Sc": -0.22}, {"Sc": -0.38}]}, "structure": {"cell": {"a": 5.857, "c": 11.736}, "sites": [["Sc", "4c", 0, 0.5, 0], ["Sc", "4e", 0, 0, 0.2422], ["Sb", "2a", 0, 0, 0], ["Te", "2b", 0, 0, 0.5], ["Te", "4d", 0, 0.5, 0.25]], "relaxed_in": "r²SCAN+rVV10", "starting_structure": "a calculated one from the Alexandria database", "slab": {"atoms": 24, "thickness_A": 17.6, "surface_cell": {"a": 5.86, "b": 5.86, "gamma": 90.0}}}, "ground_state": {"method": "r²SCAN+rVV10", "program": "dft", "energy_above_hull_meV_per_atom": 50, "magnetic_order": "none"}, "run_times": {"this_property": ["The learned potential PET-OMat, first guess at the structure, which DFT may not use (8 atoms): 12 s on 4 vCPUs (AMD EPYC).", "The learned potential PET-OMat, screening and relaxations of candidate slabs, 3 runs (at most 112 atoms): from 43 s (1 face) to 2.3 min (12 faces) on 16 vCPUs, summing to 4.1 min.", "r²SCAN+rVV10 relaxation in a fixed cell (24 atoms, 49 k-points, cell with vacuum, 4 steps): 49 s on 4 vCPUs (Intel Xeon 6975P-C).", "r²SCAN+rVV10 relaxation in a fixed cell, 2 runs (cell with vacuum): 22 s (32 atoms, 28 k-points, 4 steps) and 73 s (24 atoms, 49 k-points, 5 steps) on 16 vCPUs.", "r²SCAN+rVV10 single point, 5 runs: from 51 s (8 atoms, 1,200 k-points) to 2.4 min (8 atoms, 1,150 k-points) on 4 vCPUs (Intel Xeon), summing to 8.4 min.", "r²SCAN+rVV10 single point (24 atoms, 100 k-points, cell with vacuum): 66 s on 16 vCPUs (AMD EPYC).", "r²SCAN+rVV10 relaxation in a fixed cell (48 atoms, 21 k-points, cell with vacuum, 5 steps): 79 s on 16 vCPUs (AMD EPYC).", "r²SCAN+rVV10 single point, 2 runs: 51 s (16 atoms, 650 k-points) and 77 s (48 atoms, 50 k-points, cell with vacuum) on 16 vCPUs (AMD EPYC).", "Together these used 3.3 vCPU-hours.", "These runs were for 4 cuts of its faces together."]}}